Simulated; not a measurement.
{"step": "Ru(Me-amd)2(CO)* → Ru(Me-amd)2* + CO*", "abbreviations": {"Me-amd": "N,N'-dimethylacetamidinate, C4H9N2"}, "face": "Ru(10-11)", "about": "Part of a network of reactions for the thermal atomic layer deposition of Ru on itself. The slab was cut from the crystal at rev-vdW-DF2's lattice (a = 2.711, c = 4.276 Å), and is 6.5 Å thick, with its lowest 50% of atoms held. In rev-vdW-DF2 its surface energy is 10% above that of the lowest face that was tried, (0001). In rev-vdW-DF2's tests of this slab with Cl, CO and an adatom, a finer k-mesh than the energies' moved an energy of adsorption by up to 0.02 eV (1.0%), a wider cell (where the site was the same) by 0.008 eV (0.4%), and more held layers by 0.09 eV (4.8%), where the percentages are of those energies' mean size.", "method": "Plane-wave PAW DFT in our DFT code. rev-vdW-DF2 made the structures and vibrations, from starts that learned potentials proposed, and r²SCAN+rVV10, optB88-vdW and RPBE are single points on those structures. optB88-vdW is close kin to rev-vdW-DF2, so their agreement shows little, and RPBE has no dispersion, so it binds large fragments too weakly. A star marks what is adsorbed. Each fragment is alone in its cell on a clean face, where a film that grows is crowded and rough. Energies are electronic, with no zero-point energy unless they say so. The slab is Ru96, with its lowest 48 atoms held, in a cell of 1.59 nm² by 25 Å, with a dipole correction. Its k-mesh is 2×2 shifted for structures and 2×2 shifted for energies, which are extrapolated from a Gaussian smearing of 0.2 eV. Each energy had a search for lower electronic states. rev-vdW-DF2's also tested for a magnet, and the other methods have spin only where it found one. Wavenumbers are with the slab held still, so by the reduced mass the stretch of a bond to one of its atoms is too low, by up to about half where that atom is much the lighter. Reactants and products are each at their lowest found, and apart, from runs that aren't among those timed here. Atoms count as bonded within 1.22 times the sum of their covalent radii plus 0.1 Å, and hollows of different stacking aren't told apart.", "search": "The learned potential PET-MAD began 18 scans and 40 guesses with the bonds half made, and refined the lowest, which it also tried at 24 other places. Another learned potential climbed from 32 copies of the lowest tops. DFT tried 3 of the lowest paths, and a lower one may exist. Moves between sites and conformers are taken to be faster than the step. One calculator jumped between all these structures, which is the likely cause of any warning on its trajectory's energy.", "known_errors": ["Against 15 barriers of small molecules on Ru, Rh, Ir and NiAl, derived from measurements (three are those of functionals that match molecular beams, one of them RPBE), the mean absolute error was 0.41 eV (46% of the mean size) in rev-vdW-DF2, 0.50 (55%) in r²SCAN+rVV10, 0.35 (39%) in optB88-vdW and 0.16 (18%) in RPBE. On average rev-vdW-DF2 put the 7 from the gas 0.56 eV (77%) too low, the 5 splittings on the surface 0.29 eV (31%) too low and the 3 recombinations 0.28 eV (22%) too high. In rev-vdW-DF2, 29 differences between them of over 0.2 eV (0.87 on average) were 58% off, and 86% had the right sign. So rev-vdW-DF2 missed our pass mark (0.2 eV and 25%, with differences under 50% off and 85% right in sign). RPBE met it. Trends between faces are barely tested. No measured case had a halogen, a precursor or a large ligand, or was on Mo or a silicide.", "In all 26 whole reactions that were checked against tabulated enthalpies (of metal halides, carbonyls and RuO₄), all four methods put the way from the gaseous precursor to the film too far uphill, by a mean 1.6 to 1.9 eV a molecule (47% to 57% of the mean size). Their spread doesn't show this error, and how it's shared among the steps is unknown.", "A random 162 steps were searched again on PET-MAD alone, about three times as hard and from another seed. In rev-vdW-DF2 its top was over 0.1 eV lower (about 14% of a typical barrier) in 24, and that much higher in 11. Only 10 of the lower ones were converged saddles that lead to the products, and those were at most 0.5 eV lower.", "As a test of the program alone, VASP made r²SCAN+rVV10 single points on the same structures for 1099 steps of smaller fragments without spin. Its barriers differed from our DFT code's by a mean 0.004 eV (0.6% of their mean size), and by at most 0.03."], "outcome": "The top is a saddle that was converged on DFT's forces, with a negative curvature along its mode. DFT relaxations from its two sides gave the structures before and after it. Those could stop at 0.05 eV/Å, so either may be a shelf and no true minimum.", "top_above_the_reactants_eV": {"rev-vdW-DF2": 0.25, "r²SCAN+rVV10": 0.25, "optB88-vdW": 0.26, "RPBE": 0.22, "range": "0.04 eV, 16% of their mean size (0.01 eV without RPBE)"}, "reaction_energy_eV": {"rev-vdW-DF2": -0.59, "r²SCAN+rVV10": -0.57, "optB88-vdW": -0.44, "RPBE": -0.38, "range": "0.21 eV, 42% of their mean size (0.15 eV without RPBE)", "signs": "agree"}, "rates": {"about": "By transition-state theory, at kT/h over the highest in free energy of the top and the two sides, with no tunnelling, diffusion or count of equivalent paths. Where two fragments meet, a constant is per site, and is to be multiplied by both coverages. The adsorbate's atoms vibrate harmonically on a rigid slab, with imaginary modes and those under 50 cm⁻¹ raised to that, which understates the entropy of what is loosely bound.", "°C": [200, 300, 400], "forward": {"rev-vdW-DF2_zero_point_change_to_the_top_eV": -0.03, "rev-vdW-DF2_prefactor_over_the_top_at_300_°C_per_s": "1.0e+13", "log10_rate_constant_per_s": {"rev-vdW-DF2": [10.6, 11.1, 11.4], "r²SCAN+rVV10": [10.6, 11.1, 11.4], "optB88-vdW": [10.6, 11.0, 11.4], "RPBE": [10.9, 11.3, 11.6], "range": [0.3, 0.3, 0.2], "range_without_RPBE": [0.0, 0.1, 0.0]}}, "backward": {"rev-vdW-DF2_zero_point_change_to_the_top_eV": 0.03, "rev-vdW-DF2_prefactor_over_the_top_at_300_°C_per_s": "3.8e+13", "log10_rate_constant_per_s": {"rev-vdW-DF2": [4.3, 5.9, 7.1], "r²SCAN+rVV10": [4.5, 6.1, 7.2], "optB88-vdW": [5.8, 7.2, 8.2], "RPBE": [6.8, 8.0, 8.9], "range": [2.5, 2.1, 1.8], "range_without_RPBE": [1.5, 1.3, 1.1]}}}, "in_rev-vdW-DF2": {"apart": {"Ru(Me-amd)2(CO)*": "Ru to 4 Ru; N to 1 Ru (×4); C to 1 Ru (×2)", "Ru(Me-amd)2*": "Ru to 4 Ru; N to 1 Ru (×4); C to 1 Ru (×2)", "CO*": "C to 4 Ru"}, "along_the_path": {"before": {"eV_against_the_top_on_the_structures_mesh": -0.24, "parting_Ru1–C32_Å": 2.08, "bonded": "Ru to 4 Ru; N to 1 Ru (×4); C to 1 Ru (×2)"}, "top": {"eV_against_the_top_on_the_structures_mesh": 0.0, "parting_Ru1–C32_Å": 2.8, "bonded": "Ru to 4 Ru; N to 1 Ru (×4); C to 1 Ru (×2)"}, "after": {"eV_against_the_top_on_the_structures_mesh": -0.15, "parting_Ru1–C32_Å": 3.39, "bonded": "Ru to 4 Ru; N to 1 Ru (×4); C to 1 Ru; C to 3 Ru"}}, "at_the_top": {"bonds_to_the_slab_Å": {"Ru1–Ru(s)": [2.52, 2.58, 2.74, 2.8], "N6–Ru(s)": [2.02], "C7–Ru(s)": [2.21], "N12–Ru(s)": [2.06], "N21–Ru(s)": [2.16], "N27–Ru(s)": [2.08], "C32–Ru(s)": [1.9]}, "own_bonds_Å": {"Ru1–N6": 2.05, "C2–N6": 1.46, "N6–C7": 1.48, "C7–C8": 1.51, "Ru1–N12": 2.13, "C7–N12": 1.48, "N12–C13": 1.46, "Ru1–N21": 2.1, "C17–N21": 1.48, "N21–C22": 1.41, "C22–C23": 1.51, "C22–N27": 1.31, "N27–C28": 1.47, "C32–O33": 1.19}, "bader_charge_e": -0.95, "bader_charges_e": {"Ru1": 0.58, "C2": 0.32, "N6": -0.96, "C7": 0.43, "C8": 0.01, "N12": -0.94, "C13": 0.32, "C17": 0.28, "N21": -1.01, "C22": 0.94, "C23": 0.01, "N27": -1.1, "C28": 0.3, "C32": 0.67, "O33": -1.15}, "work_function_eV": {"clean": 5.2, "with_it": 3.81}, "d_band_centre_of_the_bonded_atoms_when_clean_eV": -1.38, "largest_move_of_a_slab_atom_Å": 0.16, "wavenumbers_cm-1": "145i 52 87 96 100 108 117 121 149 153 162 172 177 186 190 212 227 227 245 249 260 277 287 296 323 333 353 355 369 379 406 421 422 435 523 531 545 559 623 630 725 792 811 945 985 1000 1001 1007 1062 1068 1069 1074 1075 1083 1094 1103 1123 1124 1131 1190 1249 1338 1345 1374 1374 1379 1381 1402 1404 1406 1410 1416 1419 1423 1430 1433 1437 1442 1453 1528 1767 2883 2888 2889 2896 2914 2934 2942 2954 2959 2969 2984 2994 3012 3014 3017 3025 3028 3046", "structure_Å": "Ru1 0.00 0.00 1.74; C2 0.01 2.85 2.96; H3 -0.33 3.88 2.81; H4 1.10 2.82 2.86; H5 -0.27 2.52 3.98; N6 -0.57 1.96 1.95; C7 -2.04 1.76 1.90; C8 -2.86 2.58 2.88; H9 -3.93 2.39 2.73; H10 -2.69 3.65 2.71; H11 -2.61 2.35 3.93; N12 -2.09 0.29 2.03; C13 -3.10 -0.27 2.93; H14 -2.90 0.02 3.98; H15 -3.10 -1.36 2.85; H16 -4.11 0.08 2.65; C17 -0.75 -2.82 2.70; H18 -1.01 -2.39 3.68; H19 -0.45 -3.87 2.83; H20 -1.64 -2.79 2.05; N21 0.33 -2.05 2.03; C22 1.54 -2.14 2.75; C23 1.49 -1.96 4.25; H24 2.35 -1.36 4.59; H25 1.52 -2.93 4.78; H26 0.58 -1.43 4.54; N27 2.67 -2.38 2.13; C28 3.90 -2.47 2.94; H29 4.23 -1.47 3.25; H30 4.68 -2.92 2.32; H31 3.74 -3.11 3.82; C32 2.72 0.64 1.56; O33 2.97 0.84 2.70; Ru(s) 2.05 0.17 -0.16; Ru(s) 0.28 -1.97 -0.13; Ru(s) -1.86 -0.33 0.08; Ru(s) 0.05 1.93 0.03; Ru(s) -2.58 2.20 -0.19; Ru(s) 2.91 -2.39 0.07"}}, "notes": ["Whatever has over nine atoms other than H is in a wider cell than the rest. Each energy is taken against its own cell's clean slab."], "run_times": ["a search for a fragment's poses with the learned potential PET-MAD (129 atoms): 1,274 s on 16 vCPUs (AMD EPYC).", "a search for a step's saddles with the learned potential PET-MAD (129 atoms): 1,492 s on 16 vCPUs (AMD EPYC).", "rev-vdW-DF2 search for a saddle and its ends in our DFT code, with the learned potential PET-MAD choosing the steps (129 atoms): 3,521 s on 16 vCPUs (AMD EPYC).", "rev-vdW-DF2 relaxation of a slab in our DFT code (96 atoms): 107 s on 16 vCPUs (Intel Xeon).", "rev-vdW-DF2 single point on a slab in our DFT code, with a search for lower electronic states, 3 runs (96 to 129 atoms): 45 to 615 s each on 16 vCPUs (AMD EPYC, Intel Xeon).", "r²SCAN+rVV10 single point on a slab in our DFT code, with a search for lower electronic states, 2 runs (96 to 129 atoms): 280 to 422 s each on 16 vCPUs (AMD EPYC, Intel Xeon).", "optB88-vdW single point on a slab in our DFT code, with a search for lower electronic states, 2 runs (96 to 129 atoms): 58 to 169 s each on 16 vCPUs (AMD EPYC, Intel Xeon).", "RPBE single point on a slab in our DFT code, with a search for lower electronic states, 2 runs (96 to 129 atoms): 39 to 99 s each on 16 vCPUs (AMD EPYC, Intel Xeon).", "searches for saddles and their ends with a learned potential, and not DFT (129 atoms): 32 s on one shared H100.", "rev-vdW-DF2 force constants of an adsorbate by finite differences in our DFT code, 6 runs (129 atoms): 1,602 to 4,340 s each on 16 vCPUs (Intel Xeon)."]}